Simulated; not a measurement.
{"material": "amorphous Al₆₈Hf₃₂ oxide", "nominal_atomic_percent": {"Al": 25.56, "Hf": 12.03, "O": 62.41}, "how_its_cells_were_made": "The learned potential PET-MAD-S 1.6 cooled 6 melts of about 100 atoms (starting temperature 3800 to 4400 K) at 83 to 98 K/ps, with its pressure corrected to DFT's, to 45% of their starting temperature, and then to 300 K in a few ps. VASP, in r²SCAN+rVV10 without spin, then relaxed each glass's atoms and volume at 0 K. Springs kept the hot anions from pairing. So fast a quench leaves more disorder than a real glass has, and the composition may really crystallise or unmix.", "cell": "Number 5 of 6. One cell's values scatter about the glass's.", "atoms_in_the_cell": {"Al": 26, "Hf": 12, "O": 63}, "structure": {"method": "A learned potential's quench, last relaxed in r²SCAN+rVV10 by our DFT code.", "cubic_cell_side_angstrom": 10.483, "positions_angstrom": {"Al": [[8.33, 1.74, 1.82], [1.78, 1.66, 1.37], [4.32, 0.56, 6.77], [7.21, 9.9, 6.83], [10.02, 10.1, 0.87], [7.23, 10.45, 9.78], [0.29, 0.88, 3.72], [6.73, 2.7, 9.49], [6.84, 7.89, 4.52], [0.64, 6.05, 5.21], [9.86, 8.33, 5.04], [9.45, 8.87, 8.39], [7.75, 4.52, 0.82], [10.32, 4.47, 2.41], [1.68, 5.12, 7.84], [7.16, 7.23, 9.99], [2.29, 7.63, 7.71], [5.74, 0.07, 2.97], [4.12, 1.65, 9.55], [5.22, 8.01, 7.18], [1.77, 9.69, 9.79], [9.08, 7.48, 2.34], [4.36, 3.06, 3.72], [1.5, 3.4, 5.16], [3.13, 0.2, 3.95], [4.29, 7.91, 4.04]], "Hf": [[7.16, 1.93, 4.94], [9.51, 2.99, 7.28], [5.03, 5.55, 9.05], [4.62, 3.48, 6.88], [4.87, 5.8, 1.96], [10.03, 5.93, 9.75], [2.21, 4.31, 0.59], [4.53, 8.89, 0.04], [7.72, 4.73, 3.9], [1.74, 7.7, 2.31], [0.93, 0.09, 6.53], [7.84, 6.12, 7.05]], "O": [[3.3, 3.31, 5.17], [9.56, 6.6, 5.88], [7.43, 2.8, 0.62], [2.5, 8.44, 0.51], [3.35, 6.66, 2.98], [3.44, 4.81, 7.85], [5.46, 6.97, 0.34], [1.91, 9.36, 7.93], [8.07, 0.47, 5.78], [5.13, 3.38, 9.13], [3.93, 7.57, 8.45], [1.18, 6.71, 8.79], [9.83, 0.87, 2.3], [2.95, 0.22, 5.71], [3.04, 9.05, 3.43], [1.0, 3.19, 1.81], [0.88, 4.03, 6.69], [3.02, 2.38, 0.31], [7.02, 5.24, 9.87], [8.38, 3.45, 5.58], [4.5, 1.27, 3.54], [10.44, 9.17, 9.77], [0.58, 1.91, 5.13], [1.93, 1.02, 3.0], [10.37, 8.63, 1.88], [8.46, 8.29, 3.83], [8.7, 7.29, 8.71], [8.46, 7.1, 0.73], [6.51, 8.91, 9.95], [9.49, 4.6, 0.67], [10.08, 8.99, 6.77], [4.42, 7.57, 5.73], [5.44, 9.8, 7.29], [0.69, 7.43, 4.1], [5.75, 7.16, 3.26], [1.07, 5.88, 1.44], [5.9, 1.11, 9.67], [6.12, 4.74, 7.2], [5.75, 9.4, 4.29], [3.49, 10.43, 9.69], [7.95, 2.47, 8.3], [3.81, 5.33, 0.16], [8.83, 3.25, 2.86], [1.11, 4.37, 9.42], [5.57, 1.71, 6.16], [0.25, 9.92, 4.67], [1.08, 0.44, 0.41], [7.2, 8.23, 6.3], [8.38, 0.32, 0.54], [0.78, 4.62, 4.12], [3.66, 1.81, 7.81], [7.13, 1.14, 3.04], [5.08, 9.88, 1.56], [0.12, 1.37, 7.72], [9.25, 4.9, 8.11], [1.85, 6.44, 6.46], [7.13, 6.13, 5.13], [5.95, 3.57, 4.33], [3.88, 4.04, 2.38], [8.12, 10.04, 8.32], [9.2, 5.82, 3.0], [6.3, 7.0, 8.23], [6.72, 4.96, 2.15]]}}, "density": {"method": "The volume that VASP's r²SCAN+rVV10 gave after the learned potential's quench.", "known_error": "It was 4% from the measured density (root mean square) in 45 oxide glasses and dense films.", "g_per_cm3": 5.55}, "thermal_conductivity": {"method": "Calculated by the harmonic theory of Allen and Feldman, in r²SCAN+rVV10 without spin, by our plane-wave PAW DFT code. That relaxed the cell's atoms again at its volume, to 0.003 eV/Å, and found its force constants by perturbation theory, at 500 eV and Γ. They were interpolated to 4×4×4 wavevectors, with the long-ranged forces of the Born charges. A mode's diffusivity sums its couplings to the others by the heat flux, and we gave that sum's delta function a Gaussian's standard deviation of 1.4 meV, which is four spacings of the lower half of the modes. The modes have Bose–Einstein statistics, and the structure is frozen at every temperature. Anharmonicity, the long free paths of sound waves, any electrons' heat and a film's interfaces are left out.", "known_error": "It usually reads low, and it failed its check on films. For about 55 bulk oxide glasses at room temperature, it gave a median 0.8 of the measured value, and 0.65 to 1.1 for eight in ten. About a quarter of those were measured as diffusivities, which we multiplied by our own heat capacities. For 19 oxide and nitride films the median was 0.8 too, but that range was 0.5 to 1.6, and it predicted the changes between one laboratory's films no better than assuming none. In–Zn and In–Ga–Zn oxides read 0.45 to 0.75, and no oxide of Hf or Zr could be checked. Other temperatures are nearly unchecked, and the cold values can be much lower still, as Si₃N₄'s was at 100 K.", "at_300_k_w_per_m_k": 1.06, "along_x_y_and_z_at_300_k_w_per_m_k": [1.06, 1.05, 1.06], "by_temperature_w_per_m_k": {"100 K": 0.414, "150 K": 0.642, "200 K": 0.822, "250 K": 0.958, "300 K": 1.06, "400 K": 1.19, "500 K": 1.26, "600 K": 1.31}}, "dielectric_response": {"method": "Perturbation theory in r²SCAN+rVV10 by our DFT code, on a shifted 2×2×2 mesh, with the ions' part from the harmonic modes at Γ. One soft mode can dominate that part in a cell.", "known_error": "These weren't themselves checked against measurements. In 356 oxide cells both constants were a median 2% above those of a method in VASP, whose static constant erred by about 25% against measured oxides. That one was 1.6 to 1.8 times too high for five of nine films with much La or Zr, and only 0.4 to 0.6 of the four highest measured constants, those of Nb₂O₅, SrTa₂O₆, LaLuO₃ and a bismuth borate.", "electronic_dielectric_constant": 3.35, "static_dielectric_constant": 13.1, "mean_born_charges_e": {"Al": 2.89, "Hf": 4.66, "O": -2.08}}, "run_times": ["r²SCAN+rVV10 relaxation, perturbation theory with a field and Allen–Feldman sums in our DFT code (101 atoms): 472 s on 16 vCPUs (AMD EPYC)."]}